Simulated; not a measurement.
{"formula": "CaB2O2(OH)4", "space_group": "C2/c", "property": "refractive index and optical absorption", "method": {"name": "r²SCAN by independent particles, moved to HSE06's gap, without excitons, local fields, phonons or spin–orbit coupling", "program": "dft", "known_error": "In our tests on 54 crystals with direct gaps over 1.2 eV, it missed the refractive index measured below the gap by 3% on average, while Abbe numbers were about a quarter too high, and absorption near the edge was often only half the measured."}, "notes": ["The onsets share the error of HSE06's gap. In our tests on 19 crystals other than halides to which it gave over 6 eV, HSE06 missed the measured gap, mostly an edge of absorption, by 0.65 eV on average, and was usually too narrow.", "The remaining notes are on the crystal's structure and ground state.", "The gap in r²SCAN is typically 20 to 30% too narrow, by our tests."], "structure": {"cell": {"a": 10.02, "b": 9.524, "c": 4.42, "beta": 90.97}, "sites": [["Ca", "4e", 0, 0.2101, 0.25], ["H", "8f", 0.1149, 0.4759, 0.369], ["H", "8f", 0.2025, 0.2801, 0.7262], ["B", "8f", 0.2082, 0.0689, 0.8113], ["O", "8f", 0.1429, 0.2007, 0.7061], ["O", "8f", 0.142, 0.4166, 0.1997], ["O", "8f", 0.1669, 0.049, 0.1238]], "relaxed_in": "r²SCAN", "starting_structure": "a measured one from the Crystallography Open Database"}, "values": {"refractive_index_at_long_wavelengths": 1.6, "electronic_permittivity": 2.55, "refractive_index_at_589_nm": 1.61, "refractive_index_at_589_nm_by_polarisation": {"at 43° from c": 1.6, "at 42° from a": 1.61, "along b": 1.62}, "birefringence_at_long_wavelengths": 0.014, "birefringence_at_589_nm": 0.014, "abbe_number": 88, "onset_of_direct_absorption_at_1_per_μm_eV": 8.03, "onset_above_band_gap_eV": 0.43, "onset_of_direct_absorption_at_10_per_μm_eV": 8.66, "direct_absorption_at_589_nm_per_μm": 0, "efficiency_of_an_ideal_solar_cell_0.5_μm_thick_by_direct_absorption_percent": 0.0}, "measured": ["Measured: refractive index 1.585 (vimsite, at 589 nm, least principal value).", "Measured: refractive index 1.614 (vimsite, at 589 nm, greatest principal value)."], "ground_state": {"method": "r²SCAN", "program": "dft", "energy_above_hull_meV_per_atom": 0, "magnetic_order": "none"}, "notes_on_the_results": {"notes": ["Every transition is moved up by 1.24 eV, which makes the least direct gap 7.76 eV, as in HSE06. The band gap in HSE06 is 7.59 eV, and without phonons nothing is absorbed between the two.", "The transition across r²SCAN's least direct gap, at Γ, is weak: its Kane energy 2|p|²/m is 0.62 eV, as a mean over polarisations. The first transition at that point whose mean Kane energy is 1 eV or more lies 0.24 eV higher.", "Some polarisation reaches 1 per μm at 7.84 eV, and at 8.18 eV all of them do, a spread of 0.34 eV. The first polarisation lies at 25° from c and the last at 4° from a, 71° apart.", "Up to 15 eV, the mean ε₂, smoothed, has peaks of 2.1 at 10.4 eV, 2.6 at 11.9 eV and 2.1 at 13.7 eV."]}, "run_times": {"this_property": ["HSE06 single point with band energies (26 atoms, 36 k-points, bands at 6 k-points): 15 s on 16 vCPUs (AMD EPYC).", "r²SCAN single point with independent-particle optics, 2 runs (26 atoms, 72 k-points): 28 s (1 k-point for the optics, 55 empty bands) and 6.4 min (73 empty bands) on 4 vCPUs (AMD EPYC).", "Together these used 31 vCPU-minutes."]}}